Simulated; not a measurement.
{"formula": "BeCdSi2As4", "space_group": "I-4", "property": "infrared spectrum", "method": {"name": "r²SCAN, from the harmonic vibrations at Γ and the Born charges", "program": "dft", "known_error": "In our tests of r²SCAN on 200 measured infrared and Raman lines of 41 crystals, half of the frequencies were within 1.6% and nine in ten within 7%, soft ones worst, but no intensity was compared with a measurement."}, "notes": ["By symmetry, the optical modes are 3A, seen in Raman spectra alone; and 6B + 6E, seen in both Raman and infrared spectra.", "Only a few kinds of bond are examined in naming a mode's motion, so it may also stretch others.", "The lines are at their harmonic, transverse frequencies. Stability away from Γ wasn't calculated. Intensities are areas, averaged over directions and for a mole of the formula as it's written. A relative one has the largest as 100, and is null where symmetry forbids the line. Brackets give the direction of the field that is absorbed. Only the main shares of the kinetic energy are given.", "The remaining notes are on the crystal's structure and ground state.", "The gap in r²SCAN is typically 20 to 30% too narrow, by our tests."], "values": {"infrared_active_lines": 12, "strongest_line_cm-1": 440, "its_intensity_km_per_mol": 1003, "total_intensity_km_per_mol": 2195, "highest_polar_longitudinal_frequency_cm-1": 478, "lines": [{"frequency_cm-1": 79, "symmetry": "E (⊥ c)", "relative_intensity": 0, "raman_active": true, "kinetic_energy": "As 52%, Cd 39%"}, {"frequency_cm-1": 95, "symmetry": "B (∥ c)", "relative_intensity": 0, "raman_active": true, "kinetic_energy": "Cd 53%, As 36%"}, {"frequency_cm-1": 146, "symmetry": "E (⊥ c)", "relative_intensity": 0, "raman_active": true, "kinetic_energy": "As 79%, Si 17%"}, {"frequency_cm-1": 161, "symmetry": "B (∥ c)", "relative_intensity": 0, "raman_active": true, "kinetic_energy": "As 81%"}, {"frequency_cm-1": 189, "symmetry": "A", "relative_intensity": null, "raman_active": true, "kinetic_energy": "As 100%"}, {"frequency_cm-1": 205, "symmetry": "A", "relative_intensity": null, "raman_active": true, "kinetic_energy": "As 100%"}, {"frequency_cm-1": 207, "symmetry": "E (⊥ c)", "relative_intensity": 8, "raman_active": true, "kinetic_energy": "As 64%, Cd 34%"}, {"frequency_cm-1": 225, "symmetry": "A", "relative_intensity": null, "raman_active": true, "kinetic_energy": "As 100%"}, {"frequency_cm-1": 231, "symmetry": "B (∥ c)", "relative_intensity": 8, "raman_active": true, "kinetic_energy": "As 74%, Cd 23%"}, {"frequency_cm-1": 339, "symmetry": "B (∥ c)", "relative_intensity": 9, "raman_active": true, "kinetic_energy": "Si 68%, As 23%", "motion": "stretches Si–As"}, {"frequency_cm-1": 366, "symmetry": "E (⊥ c)", "relative_intensity": 15, "raman_active": true, "kinetic_energy": "Si 80%, As 19%", "motion": "stretches Si–As"}, {"frequency_cm-1": 389, "symmetry": "E (⊥ c)", "relative_intensity": 34, "raman_active": true, "kinetic_energy": "Si 79%, As 16%", "motion": "stretches Si–As"}, {"frequency_cm-1": 407, "symmetry": "B (∥ c)", "relative_intensity": 26, "raman_active": true, "kinetic_energy": "Si 80%, As 18%", "motion": "stretches Si–As"}, {"frequency_cm-1": 440, "symmetry": "E (⊥ c)", "relative_intensity": 100, "raman_active": true, "kinetic_energy": "Be 88%", "motion": "stretches Be–As"}, {"frequency_cm-1": 472, "symmetry": "B (∥ c)", "relative_intensity": 19, "raman_active": true, "kinetic_energy": "Be 81%", "motion": "stretches Be–As"}]}, "structure": {"cell": {"a": 5.594, "c": 10.926}, "sites": [["Be", "2a", 0, 0, 0], ["Cd", "2c", 0, 0.5, 0.25], ["Si", "2b", 0, 0, 0.5], ["Si", "2d", 0, 0.5, 0.75], ["As", "8g", 0.2263, 0.262, 0.8851]], "relaxed_in": "r²SCAN", "starting_structure": "a calculated one from the Open Quantum Materials Database"}, "ground_state": {"method": "r²SCAN", "program": "dft", "energy_above_hull_meV_per_atom": 44, "magnetic_order": "none"}, "notes_on_the_results": {"notes": ["The Born charges, as means over directions and each element's atoms, are 1.52 for Be, 1.76 for Cd, 1.95 for Si and −1.80 for As. A line's dipole needn't follow from the mean Born charges, since their principal values run from 1.07 to 1.75 for Be."]}, "run_times": {"this_property": ["r²SCAN DFPT Γ-point phonons, permittivity and Born charges with their ground state (8 atoms, 5×5×5 k-mesh, further k-points of its own for the field's response): 35 s on 16 vCPUs (AMD EPYC)."]}}